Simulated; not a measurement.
{"material": "Ir(001) on ZnF₂(110) (rutile structure)", "family": "metal films on oxides and halides", "design": {"metal": "Ir(001)", "substrate": "ZnF2(110)"}, "interface": "Ir(001) on ZnF₂(110) (rutile structure)", "metal_structure": "fcc", "model": "A clean film on a clean face, at 0 K. It is strained to a common cell with at least six of its atoms to a layer, and never to a smaller one or a multiple of that, even where the two lattices match, so it usually meets the face at many different sites. The work of adhesion is the work to part them, or twice the metal's surface energy if that is less. The contact angle follows from it by the Young–Dupré equation.", "method": "r²SCAN+rVV10 with PAW at 450 eV, in the DFT code. The learned potential PET-MAD searched for the face's reconstruction and the film's placing, and DFT relaxed the lowest that it found, with the ceramic's lower half held and the film's outer layers rigid. There is no dipole correction. Each material's crystal and surface energy, and an insulator's band edges, were calculated once beforehand, and aren't among this design's timed runs.", "check_against_measurements": {"summary": "The work of adhesion was compared with published wetting, mostly read at second hand (Harding 1970, Ogino 1973, Li 1992, Gladkikh 2015, and others). Nearly all is of liquid drops, whose works were divided by 0.78, the median ratio of the liquids' measured tensions to the calculated surface energies. On 46 pairs, changes were 0.73 J/m² off, against 0.84 for predicting none, but changes of substrate alone were no better than predicting none, and Fe, Co and Ni on silica came out about 1 J/m² too low. So the least change is supported only for a change of metal. A single contact angle, fitted to all pairs, does better, at 0.60. Pairs that reacted in the laboratory were left out, though some are allowed here, such as Ti on MgO. The angle was not scored, and the height and the barrier are unchecked. Three pairs that were found later, on Y₂O₃ and BaTiO₃, were missed by 0.4 to 0.6 J/m², and leave those figures nearly as they are. Only 16 of the listed crystals were compared, so the rest are unchecked, as are films of Sb, Bi and compounds.", "properties": {"work of adhesion": {"bar": "missed, with an error in a change of 0.73 J/m² where at most 0.45 was allowed, and 73% of signs right where 80% were needed", "least_change_taken_as_resolved": "0.8 J/m²"}}, "failed": {"a work of adhesion's change between two substrates": "an error in a change of 0.68 J/m², against a bar of 0.45 and 0.60 for predicting no change"}}, "work_of_adhesion_J_per_m2": 0.88, "work_to_part_J_per_m2": 0.88, "work_to_part_before_sides_relax_J_per_m2": 1.83, "work_to_part_by_PET_MAD_J_per_m2": 0.31, "given_back_as_sides_relax_J_per_m2": {"film": 0.03, "ceramic": 0.93}, "contact_angle_degrees": 139, "metal_surface_energy_J_per_m2": 3.55, "ceramic_surface_energy_mean_of_both_faces_J_per_m2": 0.74, "first_layer_above_highest_ceramic_atom_angstrom": 1.99, "first_layer_to_nearest_ceramic_atom": {"Ir–F": {"least_angstrom": 2.1, "mean_angstrom": 2.75, "film_atoms": 11, "film_atoms_near_the_least": 4, "near_means_within_angstrom": 0.35}, "Ir–Zn": {"least_angstrom": 2.71, "mean_angstrom": 3.31, "film_atoms": 11, "film_atoms_near_the_least": 4, "near_means_within_angstrom": 0.35}}, "in_the_top_angstrom_of_a_cell_of_the_bare_face": "1 F", "area_angstrom2": 82.6, "film_principal_strains": [0.0406, -0.0182], "angle_as_laid_between_film_shortest_in_plane_bond_and_face_shortest_repeat_degrees": 25.3, "k_mesh": [4, 2, 1], "electron_barrier_with_HSE06_edges_eV": 2.37, "ceramic_HSE06_gap_on_its_mesh_eV": 6.19, "barrier_range_over_the_middle_atoms_eV": 2.25, "barrier_definition": "The bulk's HSE06 conduction edge, lined up on the electrostatic potential at the slab's middle atoms, less the slab's r²SCAN+rVV10 Fermi level. The range is the span of those atoms' line-ups. That span is between single sites of a thin, relaxed slab, and isn't the mean's error. In 173 test designs the innermost atoms alone moved the mean by at most about 0.25 eV.", "bulk_HSE06_and_r2SCAN_edges_seconds_on_16_CPUs": 20, "crystals": ["ZnF₂ is indexed in P42/mnm, with a = 4.683 Å, c = 3.118 Å, as DFT relaxed it. It started from the Crystallography Open Database's entry 2103615, which PET-MAD relaxed first."], "structure_relaxed_by_PET_MAD": {"cell_angstrom": [[0.0, -6.237, 0.0], [13.245, -3.118, 0.0], [0.0, 0.0, 28.066]], "elements": ["F", "F", "F", "F", "F", "F", "F", "F", "F", "F", "F", "F", "Zn", "Zn", "Zn", "Zn", "Zn", "Zn", "Zn", "Zn", "F", "F", "F", "F", "F", "F", "F", "F", "F", "F", "F", "F", "F", "F", "F", "F", "Zn", "Zn", "Zn", "Zn", "Zn", "Zn", "Zn", "Zn", "F", "F", "F", "F", "F", "F", "F", "F", "F", "F", "F", "F", "F", "F", "F", "F", "Zn", "Zn", "Zn", "Zn", "Zn", "Zn", "Zn", "Zn", "F", "F", "F", "F", "Ir", "Ir", "Ir", "Ir", "Ir", "Ir", "Ir", "Ir", "Ir", "Ir", "Ir", "Ir", "Ir", "Ir", "Ir", "Ir", "Ir", "Ir", "Ir", "Ir", "Ir", "Ir", "Ir", "Ir", "Ir", "Ir", "Ir", "Ir", "Ir", "Ir", "Ir", "Ir", "Ir", "Ir", "Ir", "Ir", "Ir", "Ir", "Ir", "Ir", "Ir", "Ir", "Ir", "Ir"], "positions_angstrom": [[3.311, -6.24, 5.5], [3.311, -3.122, 5.5], [9.934, -6.24, 5.5], [9.934, -3.122, 5.5], [1.227, -4.679, 6.632], [1.227, -1.56, 6.632], [7.85, -4.679, 6.632], [7.85, -7.797, 6.632], [5.394, -4.679, 6.632], [5.394, -1.56, 6.632], [12.017, -4.679, 6.632], [12.017, -7.797, 6.632], [6.622, -6.238, 6.827], [6.622, -3.12, 6.827], [13.245, -6.238, 6.827], [13.245, -3.12, 6.827], [3.311, -4.68, 6.641], [3.311, -1.562, 6.641], [9.934, -4.68, 6.641], [9.934, -7.799, 6.641], [3.312, -6.238, 8.071], [3.312, -3.12, 8.071], [9.934, -6.238, 8.071], [9.934, -3.12, 8.071], [6.622, -6.237, 8.789], [6.622, -3.119, 8.789], [13.245, -6.237, 8.789], [13.245, -3.119, 8.789], [4.617, -4.678, 10.085], [4.617, -1.559, 10.085], [11.24, -4.678, 10.085], [11.24, -7.796, 10.085], [2.005, -4.678, 10.085], [2.005, -1.559, 10.085], [8.628, -4.678, 10.085], [8.628, -7.796, 10.085], [3.311, -6.237, 10.085], [3.311, -3.118, 10.085], [9.934, -6.237, 10.085], [9.934, -3.118, 10.085], [6.623, -4.678, 10.085], [6.623, -1.559, 10.085], [0.0, -1.559, 10.085], [0.0, -4.678, 10.085], [6.61, -6.239, 11.456], [6.628, -3.117, 11.45], [0.002, -3.118, 11.463], [-0.001, -0.0, 11.442], [3.297, -6.246, 12.124], [3.313, -3.088, 12.136], [9.935, -6.256, 12.137], [9.946, -3.109, 12.116], [1.268, -4.689, 13.538], [1.271, -1.548, 13.584], [7.887, -4.701, 13.537], [7.886, -7.787, 13.56], [5.357, -4.65, 13.533], [5.356, -1.571, 13.571], [11.979, -4.671, 13.54], [11.975, -7.802, 13.577], [6.604, -6.235, 13.447], [6.643, -3.119, 13.438], [13.248, -6.236, 13.455], [13.244, -3.118, 13.418], [3.315, -4.665, 13.374], [3.315, -1.536, 13.45], [9.932, -4.677, 13.384], [9.93, -7.812, 13.437], [3.441, -6.178, 14.68], [3.229, -3.13, 14.686], [9.983, -6.223, 14.684], [9.832, -3.156, 14.672], [5.388, -8.382, 16.934], [4.169, -5.841, 16.882], [2.915, -9.498, 16.88], [8.918, -9.772, 16.895], [7.703, -7.23, 16.931], [6.549, -10.923, 16.901], [12.6, -11.204, 16.921], [11.41, -8.663, 16.943], [10.171, -12.347, 16.881], [14.927, -10.067, 16.947], [13.741, -13.763, 16.919], [4.727, -10.226, 18.727], [3.533, -7.674, 18.74], [2.331, -5.093, 18.732], [8.361, -11.626, 18.731], [7.169, -9.101, 18.756], [5.912, -6.505, 18.752], [11.939, -13.028, 18.746], [10.756, -10.517, 18.732], [9.552, -7.932, 18.739], [14.396, -11.94, 18.748], [13.162, -9.363, 18.776], [5.338, -8.371, 20.649], [4.134, -5.82, 20.649], [2.929, -9.505, 20.649], [8.95, -9.789, 20.649], [7.746, -7.237, 20.649], [6.542, -10.923, 20.649], [12.562, -11.206, 20.649], [11.358, -8.655, 20.649], [10.154, -12.34, 20.649], [14.971, -10.072, 20.649], [13.766, -13.758, 20.649], [4.736, -10.214, 22.566], [3.532, -7.662, 22.566], [2.327, -5.111, 22.566], [8.348, -11.631, 22.566], [7.144, -9.08, 22.566], [5.94, -6.528, 22.566], [11.96, -13.049, 22.566], [10.756, -10.497, 22.566], [9.552, -7.946, 22.566], [14.368, -11.915, 22.566], [13.164, -9.363, 22.566]]}, "structure_relaxed_by_DFT": {"cell_angstrom": [[0.0, -6.237, 0.0], [13.245, -3.118, 0.0], [0.0, 0.0, 28.066]], "elements": ["F", "F", "F", "F", "F", "F", "F", "F", "F", "F", "F", "F", "Zn", "Zn", "Zn", "Zn", "Zn", "Zn", "Zn", "Zn", "F", "F", "F", "F", "F", "F", "F", "F", "F", "F", "F", "F", "F", "F", "F", "F", "Zn", "Zn", "Zn", "Zn", "Zn", "Zn", "Zn", "Zn", "F", "F", "F", "F", "F", "F", "F", "F", "F", "F", "F", "F", "F", "F", "F", "F", "Zn", "Zn", "Zn", "Zn", "Zn", "Zn", "Zn", "Zn", "F", "F", "F", "F", "Ir", "Ir", "Ir", "Ir", "Ir", "Ir", "Ir", "Ir", "Ir", "Ir", "Ir", "Ir", "Ir", "Ir", "Ir", "Ir", "Ir", "Ir", "Ir", "Ir", "Ir", "Ir", "Ir", "Ir", "Ir", "Ir", "Ir", "Ir", "Ir", "Ir", "Ir", "Ir", "Ir", "Ir", "Ir", "Ir", "Ir", "Ir", "Ir", "Ir", "Ir", "Ir", "Ir", "Ir"], "positions_angstrom": [[3.311, -6.24, 5.5], [3.311, -3.122, 5.5], [9.934, -6.24, 5.5], [9.934, -3.122, 5.5], [1.227, -4.679, 6.632], [1.227, -1.56, 6.632], [7.85, -4.679, 6.632], [7.85, -7.797, 6.632], [5.394, -4.679, 6.632], [5.394, -1.56, 6.632], [12.017, -4.679, 6.632], [12.017, -7.797, 6.632], [6.622, -6.238, 6.827], [6.622, -3.12, 6.827], [13.245, -6.238, 6.827], [13.245, -3.12, 6.827], [3.311, -4.68, 6.641], [3.311, -1.562, 6.641], [9.934, -4.68, 6.641], [9.934, -7.799, 6.641], [3.312, -6.238, 8.071], [3.312, -3.12, 8.071], [9.934, -6.238, 8.071], [9.934, -3.12, 8.071], [6.622, -6.237, 8.789], [6.622, -3.119, 8.789], [13.245, -6.237, 8.789], [13.245, -3.119, 8.789], [4.617, -4.678, 10.085], [4.617, -1.559, 10.085], [11.24, -4.678, 10.085], [11.24, -7.796, 10.085], [2.005, -4.678, 10.085], [2.005, -1.559, 10.085], [8.628, -4.678, 10.085], [8.628, -7.796, 10.085], [3.311, -6.237, 10.085], [3.311, -3.118, 10.085], [9.934, -6.237, 10.085], [9.934, -3.118, 10.085], [6.623, -4.678, 10.085], [6.623, -1.559, 10.085], [0.0, -1.559, 10.085], [0.0, -4.678, 10.085], [6.613, -6.239, 11.339], [6.624, -3.114, 11.419], [0.006, -3.117, 11.338], [0.003, -0.001, 11.418], [3.259, -6.255, 12.103], [3.393, -3.079, 12.101], [9.952, -6.26, 12.094], [9.956, -3.119, 12.107], [1.277, -4.658, 13.542], [1.317, -1.526, 13.675], [7.936, -4.684, 13.556], [7.914, -7.804, 13.577], [5.368, -4.673, 13.561], [5.368, -1.564, 13.696], [11.998, -4.683, 13.567], [11.946, -7.845, 13.641], [6.691, -6.21, 14.392], [6.64, -3.129, 13.38], [13.257, -6.246, 14.385], [13.269, -3.115, 13.374], [3.328, -4.669, 13.288], [3.348, -1.541, 13.386], [9.973, -4.687, 13.315], [9.929, -7.816, 13.357], [3.415, -6.167, 14.654], [3.254, -3.155, 14.625], [9.975, -6.23, 14.611], [9.882, -3.168, 14.719], [5.311, -8.443, 16.744], [4.105, -5.915, 16.69], [2.85, -9.552, 16.697], [8.846, -9.846, 16.689], [7.644, -7.284, 16.726], [6.486, -11.014, 16.691], [12.534, -11.303, 16.718], [11.348, -8.728, 16.726], [10.1, -12.419, 16.702], [14.87, -10.14, 16.747], [13.693, -13.804, 16.706], [4.67, -10.288, 18.511], [3.471, -7.734, 18.545], [2.272, -5.174, 18.514], [8.302, -11.69, 18.517], [7.109, -9.178, 18.527], [5.85, -6.57, 18.54], [11.881, -13.111, 18.531], [10.701, -10.574, 18.52], [9.485, -8.01, 18.525], [14.334, -12.008, 18.54], [13.094, -9.422, 18.542], [5.278, -8.441, 20.44], [4.074, -5.889, 20.44], [2.869, -9.575, 20.44], [8.89, -9.858, 20.44], [7.686, -7.307, 20.44], [6.482, -10.992, 20.44], [12.502, -11.276, 20.44], [11.298, -8.724, 20.44], [10.094, -12.41, 20.44], [14.91, -10.142, 20.44], [13.706, -13.827, 20.44], [4.676, -10.283, 22.357], [3.471, -7.732, 22.357], [2.267, -5.18, 22.357], [8.288, -11.701, 22.357], [7.084, -9.149, 22.357], [5.88, -6.598, 22.357], [11.9, -13.118, 22.357], [10.696, -10.567, 22.357], [9.492, -8.015, 22.357], [14.308, -11.984, 22.357], [13.104, -9.433, 22.357]]}, "run_times": ["search of a film's placings with PET-MAD (116 atoms): 58 s on 16 vCPUs (Intel Xeon).", "r²SCAN+rVV10 relaxation of a slab, 5 runs (44 to 116 atoms): 37 to 1,143 s each on 16 vCPUs (AMD EPYC, Intel Xeon).", "r²SCAN+rVV10 levels of a slab (116 atoms): 71 s on 16 vCPUs (Intel Xeon)."]}